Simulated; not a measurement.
{"formula": "Cu3TiTe2Se2", "space_group": "Cmm2", "property": "electric field gradients and quadrupole couplings", "method": {"name": "r²SCAN", "program": "dft", "known_error": "In our tests on 74 crystals, 83 quadrupole couplings of various elements lay typically 10% from the measured ones, and within 25% four times in five, though small ones can be far off."}, "notes": ["The gradients are for atoms at rest. Vzz is the tensor's principal value of largest size. A coupling is the size of eQVzz/h, for the isotope's tabulated quadrupole moment Q (Stone, IAEA, INDC(NDS)-0833, 2021). A site's number counts its element's sites in the structure's order.", "Spin–orbit coupling is left out, which can move the gradients at and beside Te. In our tests it moved some heavy elements' by next to nothing, and Bi's in Bi₂Se₃ by over half."], "caution": "Some of these results are doubtful; see the notes after them.", "values": {"sites": {"Cu1": {"Vzz_1e21_V_per_m2": -1.22, "asymmetry": 0.51, "Vzz_axis": "along c", "isotope": "63Cu", "quadrupole_coupling_size_MHz": 6.51, "highest_NQR_line_MHz": 3.39}, "Cu2": {"Vzz_1e21_V_per_m2": -3.51, "asymmetry": 0.23, "Vzz_axis": "at 33° to its shortest bond (to Se)", "isotope": "63Cu", "quadrupole_coupling_size_MHz": 18.7, "highest_NQR_line_MHz": 9.4}, "Ti": {"Vzz_1e21_V_per_m2": 0.24, "asymmetry": 0.79, "isotope": "49Ti", "quadrupole_coupling_size_MHz": 1.45, "highest_NQR_line_MHz": 0.29}, "Te": {"Vzz_1e21_V_per_m2": 22.8, "asymmetry": 0.96}, "Se": {"Vzz_1e21_V_per_m2": -12.8, "asymmetry": 0.3}}}, "structure": {"cell": {"a": 8.253, "b": 7.988, "c": 5.836}, "sites": [["Cu", "2a", 0, 0, 0], ["Cu", "4c", 0.25, 0.25, 0.476], ["Ti", "2a", 0, 0, 0.4974], ["Te", "4d", 0.2614, 0, 0.7585], ["Se", "4e", 0, 0.242, 0.2518]], "relaxed_in": "r²SCAN", "starting_structure": "a guess, made by putting other elements into another crystal's structure, and relaxing or resizing it with learned potentials"}, "ground_state": {"method": "r²SCAN", "program": "dft", "energy_above_hull_meV_per_atom": 18, "magnetic_order": "none"}, "notes_on_the_results": {"notes": ["By Löwdin's projections, Cu1's d orbitals hold 9.74 electrons, and dxy + dx²−y² − (dxz + dyz)/2 − dz² is +0.03, with z along the axis of Vzz; Cu2's d orbitals hold 9.73 electrons, and dxy + dx²−y² − (dxz + dyz)/2 − dz² is −0.03, with z along the axis of Vzz. These counts move charge from anions to cations, so they compare only between sites with like neighbours, and to about 0.03 electron. A positive imbalance makes Vzz more positive, but uneven p orbitals, which aren't counted, often outweigh it.", "At Ti, Te and Se, a coarser mesh of k-points may change the gradient by up to a quarter, or by 0.04 × 10²¹ V/m² where it is small.", "Where the asymmetry is near 1, Vzz's sign and axis say little."]}, "run_times": {"this_property": ["r²SCAN single point with electric field gradients, 2 runs (8 atoms): 29 s (1,008 k-points) and 43 s (1,960 k-points) on 16 vCPUs (AMD EPYC).", "r²SCAN single point (8 atoms, 432 k-points): 56 s on 4 vCPUs (AMD EPYC).", "Together these used 23 vCPU-minutes."]}}